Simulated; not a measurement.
{"formula": "NiRu", "space_group": "Pmmn", "property": "band gap", "method": {"name": "HSE06, without phonons or spin–orbit coupling", "program": "dft", "known_error": "In our tests HSE06 closed several narrow gaps, of up to 0.3 eV, and an optical one of 0.75 eV. A zero can also be false where the real crystal has a lower symmetry."}, "caution": "The crystal's structure or ground state is in some doubt; see the notes after the results.", "values": {"band_gap_eV": 0.0}, "structure": {"origin_choice": 2, "cell": {"a": 2.63, "b": 3.625, "c": 5.085}, "sites": [["Ni", "2a", 0.25, 0.25, 0.1134], ["Ru", "2a", 0.25, 0.25, 0.6243]], "relaxed_in": "r²SCAN", "starting_structure": "a calculated one from the Alexandria database"}, "ground_state": {"method": "r²SCAN", "program": "dft", "energy_above_hull_meV_per_atom": 113, "band_gap_eV": 0.0, "magnetic_order": "antiferromagnetic", "kind_of_order_is_decided_in_this_method": false}, "notes_on_the_results": {"notes": ["The remaining notes are on the crystal's structure and ground state.", "The magnetic order is undecided, since the lowest states are too close to rank with confidence. DFT often gives a metal weak moments that the real one lacks, so this one's may not be real."]}, "run_times": {"this_property": ["HSE06 single point with band energies (8 atoms, 216 k-points, bands at 14 k-points, spin-polarised): 49 s on 16 vCPUs (AMD EPYC).", "HSE06 single point (8 atoms, 216 k-points, spin-polarised): 29 s on 16 vCPUs (AMD EPYC).", "Together these used 21 vCPU-minutes."]}}